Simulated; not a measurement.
{"property": "XPS core-level shifts at a defect", "host": "monoclinic HfO₂", "formula": "HfO2", "space_group": "P2_1/c", "defect": "Al on a site of Hf next to W on a site of Hf", "symbol": "Al_Hf–W_Hf(+1)", "charge": 1, "series": ["Core-level shifts of Al in monoclinic HfO₂", "Core-level shifts of W in monoclinic HfO₂", "Core-level shifts of the host's atoms around a guest on a site of Hf next to W on a site of Hf in monoclinic HfO₂"], "method": "Every value is calculated by DFT, and not measured, in the plane-wave PAW program VASP 6.6.1. The cell has 144 sites, on a lattice from r²SCAN in our DFT code, with one mean-value k-point, a cutoff of 410 eV and the PAW files Al_GW, Hf_sv_GW, O and W_sv. The start is the lowest state of this charge in an earlier search of many sites, shapes and spins, in r²SCAN and HSE06. Its relaxation is in the meta-GGA r²SCAN, as a closed shell. That state's bonds, charges and core levels are used to choose at most three atoms, within 5.5 Å of the defect. On that structure, r²SCAN, the screened hybrid HSE06 and the GGA PBEsol give each one's binding energy as the difference of two total energies (ΔSCF), without and with a whole core hole. Its electron leaves the cell, the valence electrons relax, and the atoms and the other core electrons are held. The hole has no spin, and there is no spin–orbit coupling. Such an energy holds a constant of the PAW file, so only its shift is given, from a reference in the same supercell. Our own code aligns each cell with the perfect one by its far atoms' core levels, and takes out the potential of a charged defect's images, as Kumagai and Oba's point charges (Phys. Rev. B 89, 195205) in the crystal's calculated static permittivity. Bader charges are from critic2, with the smooth valence density summed in the whole density's basins, so they can differ from all-electron ones. The warm-ups start from neutral atoms' density, which in a charged cell draws a harmless warning from VASP's mixer (BRMIX).", "definitions": "A positive shift is to a higher binding energy. It's that between two peaks of one sample, with one Fermi level, in the limit of few defects. A defect that moves the Fermi level also moves all the peaks together, which isn't counted. A charged defect's own potential is counted, with no screening by free carriers or by a nearby defect of the other sign. The initial-state part is from the Kohn–Sham core level in the ground state, and the screening part is the rest, which is negative where the electrons screen the hole better than at the reference. The final state is the one that an SCF with a closed shell reached, and there are no satellites, widths or intensities. Few atoms lie beside a dilute defect, so a shift doesn't show that its peak could be seen. A small v is a vacancy.", "lab_check": "This method missed its lab check, whose mark was a mean miss of 25%. On 36 shifts of a host's atom with one or two known bonds changed, r²SCAN's mean miss was 0.63 eV, or 56% of the measured shifts' mean size (59% in HSE06 and 52% in PBEsol). Of the 34 that were measured at 0.3 eV or more, it gave 33 the right sign and 1 almost no shift, but it gave the smaller shift of Si–H in silicon the wrong sign. All are lines of O, C, Si, Ge or As, so no metal's line was checked, and none was measured at a lone defect in a bulk crystal. They are of the same bond at a surface, at an interface or in a film, where its strain, screening and charge differ. Our shift was too large in 13 of the 14 where our defect was charged (mostly O–H), and too small in 15 of the 22 where it was neutral. On 6 shifts between two forms of a guest, mostly in heavily doped or implanted samples, r²SCAN's mean miss was 2.55 eV (89%), with every sign right. Most of that miss is from two shifts in SiO₂ between forms of opposite charge, which it made about 2.5 times too large.", "known_error": "In our tests in r²SCAN, a cell about twice as large moved 35 shifts at 16 charged defects by a mean 0.02 eV (1.5% of their mean size) and at most 0.08, and 12 shifts at 6 neutral ones by a mean 0.04 eV (6%) and at most 0.15, at a deep defect in silicon. A cutoff of 600 eV with harder PAW files for the light elements moved 20 shifts by a mean 0.01 eV (0.7%). Like atoms' core levels in the perfect cells differ by up to 0.04 eV, and mostly by under 0.01, so a shift of under 0.1 eV means little. Searching 61 defects again, with three times the random moves, found a lower state at 7 of their 183 stable charges (4%).", "notes": ["In our tests on a few gas molecules, the frozen core of this PAW file for Al put two Al 2p shifts a mean 0.15 eV (12%) off all-electron ΔSCF's in PySCF."], "lines": [{"line": "Al 2p", "atom": "Al1", "which": "the defect's own Al", "neighbours_in_r²SCAN": "6 O at 1.85 to 2.16 Å", "Bader_charge_in_r²SCAN_e": 2.52, "against": "the line of Al_Hf(-1) in the same crystal", "shift_eV": {"r²SCAN": 0.28, "HSE06": 0.29, "PBEsol": 0.28}, "agreement_between_methods": "The three methods agree on the sign. They span 0.01 eV, or 4% of their mean size.", "parts_in_r²SCAN_eV": {"initial_state": 0.28, "screening": 0.0}, "alignment_and_images_included_in_r²SCAN_eV": 0.35, "reference_sites_in_r²SCAN": [{"neighbours": "6 O at 1.85 to 2.12 Å", "Bader_charge_e": 2.52}]}, {"line": "W 4f", "atom": "W2", "which": "the defect's own W", "neighbours_in_r²SCAN": "7 O at 1.88 to 2.28 Å", "Bader_charge_in_r²SCAN_e": 3.04, "against": "the line of W_Hf(+2) in the same crystal", "shift_eV": {"r²SCAN": -0.44, "HSE06": -0.47, "PBEsol": -0.42}, "agreement_between_methods": "The three methods agree on the sign. They span 0.05 eV, or 11% of their mean size.", "parts_in_r²SCAN_eV": {"initial_state": -0.48, "screening": 0.04}, "alignment_and_images_included_in_r²SCAN_eV": -0.28, "reference_sites_in_r²SCAN": [{"neighbours": "7 O at 1.87 to 2.19 Å", "Bader_charge_e": 3.05}]}, {"line": "O 1s", "atom": "O5", "which": "the O whose bonds the defect changes most, or one of several such, which is on or near a site of its own, 1.9 Å from the nearest part of the defect", "neighbours_in_r²SCAN": "1 W at 1.90 Å, 2 Hf at 2.14 to 2.20 Å and 1 O at 2.42 Å", "Bader_charge_in_r²SCAN_e": -1.17, "against": "the line of O on the same kind of site in the perfect crystal", "shift_eV": {"r²SCAN": 0.36, "HSE06": 0.39, "PBEsol": 0.33}, "shift_from_the_mean_line_of_all_its_sites_eV": {"r²SCAN": 0.6, "HSE06": 0.65, "PBEsol": 0.57}, "agreement_between_methods": "The three methods agree on the sign. They span 0.06 eV, or 17% of their mean size.", "parts_in_r²SCAN_eV": {"initial_state": 0.67, "screening": -0.31}, "alignment_and_images_included_in_r²SCAN_eV": 0.08, "reference_sites_in_r²SCAN": [{"is_this_atom's": true, "share": 0.5, "neighbours": "4 Hf at 2.14 to 2.25 Å", "Bader_charge_e": -1.35, "shift_from_the_mean_eV": 0.24}, {"share": 0.5, "neighbours": "3 Hf at 2.04 to 2.14 Å", "Bader_charge_e": -1.29, "shift_from_the_mean_eV": -0.24}]}], "structure_in_r²SCAN": {"shape": "One Al lies 0.30 Å from a 7-fold site of Hf, with 6 O at 1.85 to 2.16 Å. One W lies on a 7-fold site of Hf, with 7 O at 1.88 to 2.28 Å. Those two atoms are 3.63 Å apart.", "largest_force_eV_per_Å": 0.03, "triplet_above_the_closed_shell_at_this_structure_and_k_point_eV": 3.22, "nearest_and_most_shifted_atoms": {"columns": "atom, x, y and z (Å from the defect's middle), Bader charge (e), and initial-state shift (eV; Al 2p, Hf 4f, O 1s and W 4f) from its own site in the perfect crystal, or for one of the defect's own atoms from its reference", "rows": ["Al1 -0.185 -1.124 1.415 +2.52 +0.28", "W2 0.185 1.124 -1.415 +3.04 -0.48", "O3 1.425 -2.033 1.473 -1.39 -0.13", "O4 1.328 -0.183 -2.126 -1.16 +1.46", "O5 -1.439 0.384 -0.760 -1.17 +0.67", "O6 0.521 -0.296 2.993 -1.38 -0.05", "O7 1.732 2.251 -1.144 -1.20 +1.05", "O8 0.769 0.495 0.358 -1.24 +0.84", "O9 -1.254 -2.479 2.391 -1.41 +0.01", "O10 -0.916 -2.160 -0.129 -1.43 -0.06", "O11 -1.705 0.071 1.998 -1.43 -0.13", "O12 -0.424 2.549 -2.717 -1.27 +0.77", "O13 -0.863 0.159 -3.098 -1.29 +0.51", "O14 -0.851 2.763 -0.220 -1.32 +0.20", "Hf15 2.214 -1.381 3.348 +2.65 +0.03", "Hf16 2.582 1.601 0.763 +2.66 +0.49", "Hf17 3.074 3.808 -1.885 +2.66 +0.40"]}, "references": {"Al_Hf(-1)": "One Al lies on a 7-fold site of Hf, with 6 O at 1.85 to 2.12 Å.", "W_Hf(+2)": "One W lies on a 7-fold site of Hf, with 7 O at 1.87 to 2.19 Å."}, "primitive_cell_Å": ["5.1136 0.0000 -0.0068", "0.0000 5.1816 0.0000", "-0.8647 0.0000 5.2237"], "supercell_matrix": [[-1, 2, -1], [1, 2, 1], [2, -1, -1]], "nearest_image_Å": 12.4}, "run_times": ["r²SCAN relaxation in VASP, with core levels and a triplet's single point, 3 runs (144 atoms): 535 to 1,209 s each on 16 vCPUs (AMD EPYC, Intel Xeon).", "r²SCAN relaxation of the perfect cell in VASP, with core levels and Bader charges (144 atoms): 341 s on 16 vCPUs (AMD EPYC).", "r²SCAN single point in VASP, and its Bader charges in critic2, 4 runs (144 atoms): 180 to 425 s each on 16 vCPUs (AMD EPYC, Intel Xeon).", "r²SCAN single points without a core hole and with each, in VASP, from a semilocal warm-up, 4 runs (144 atoms): 285 to 954 s each on 16 vCPUs (AMD EPYC, Intel Xeon).", "HSE06 single point without a core hole, in VASP, from a semilocal warm-up, 4 runs (144 atoms): 1,089 to 1,628 s each on 16 vCPUs (AMD EPYC, Intel Xeon).", "HSE06 single point with a core hole, in VASP, from a semilocal warm-up, 7 runs (144 atoms): 1,125 to 1,754 s each on 16 vCPUs (AMD EPYC, Intel Xeon).", "PBEsol single points without a core hole and with each, in VASP, from a semilocal warm-up, 4 runs (144 atoms): 336 to 574 s each on 16 vCPUs (AMD EPYC, Intel Xeon).", "PBEsol single point without a core hole, in VASP, from a semilocal warm-up (144 atoms): 222 s on 16 vCPUs (AMD EPYC)."]}